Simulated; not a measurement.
{"formula": "Sc2HfZn3", "space_group": "P-3m1", "property": "magnetic moments under pressure", "method": {"name": "r²SCAN, from cells of slightly less and more volume with the shape and atoms relaxed, at 0 K", "program": "dft", "known_error": "In our tests of r²SCAN on three strongly magnetic metals, the net moment's fall with pressure was within 12% of the measured one in two of them, but three times too small in YFe₂, and in 29 crystals whose d ln m/d ln V was 1 or more, another meta-GGA found no magnetic order in half, and typically differed by a factor of two in the rest."}, "notes": ["The values leave out spin–orbit coupling."], "caution": "The crystal's structure or ground state is in some doubt; see the notes after the results.", "structure": {"cell": {"a": 4.68, "c": 5.741}, "sites": [["Sc", "2d", "1/3", "2/3", 0.3311], ["Hf", "1a", 0, 0, 0], ["Zn", "1b", 0, 0, 0.5], ["Zn", "2d", "1/3", "2/3", 0.833]], "relaxed_in": "r²SCAN", "starting_structure": "a calculated one from the Alexandria database"}, "values": {"log_moment_slope_with_log_volume": 2.2, "hydrostatic_bulk_modulus_GPa": 94.9}, "ground_state": {"method": "r²SCAN", "program": "dft", "energy_above_hull_meV_per_atom": 27, "magnetic_order": "antiferromagnetic", "kind_of_order_is_decided_in_this_method": false}, "notes_on_the_results": {"notes": ["With 2% less and more volume (steps of 0.02 in ln V), and the shape and atoms relaxed, in the same magnetic order, the pressure changes by +1.98 and −1.82 GPa, which is a bulk modulus of 94.9 GPa. Each 1% of volume changes a by 0.33% and c by 0.34%.", "The integral of the spin density's size, which is 0.12 μB per atom, changes by −4.16% when squeezed and by +4.64% when stretched, so d ln m/d ln V is 2.20.", "The remaining notes are on the crystal's structure and ground state.", "The magnetic order is undecided, since the lowest states are too close to rank with confidence. Only some starts reach its moments, and DFT often gives such a metal moments that the real one lacks, so this one's may not be real.", "In its magnetic order, a distortion strains the crystal by up to 0.5%, which is averaged out in the structure that is given."]}, "run_times": {"this_property": ["r²SCAN relaxation in a fixed cell, 7 runs (12 atoms, 432 k-points, spin-polarised): from 31 s to 73 s (both of those: 3 steps) on 16 vCPUs, summing to 6.5 min."]}}